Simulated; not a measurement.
{"material": "amorphous Nb₇₄Te₂₆ oxide", "family": "optical oxide films and glasses", "design": {"base": "Nb", "second": "Te", "second_percent": 26, "third": null, "third_percent": 0, "fourth": null, "fourth_percent": 0}, "nominal_atomic_percent": {"Nb": 21.96, "O": 70.33, "Te": 7.72}, "method": "One cell of this glass, which learned potentials quenched from the melt and DFT then relaxed. One cell's values scatter about the glass's. Springs kept the hot anions from pairing. So fast a quench leaves more disorder than a real glass has, and the composition may really crystallise or unmix. VASP then calculated the cells in r²SCAN+rVV10 at one k-point, without spin. A cell counts as relaxed if no force is over 0.15 eV/Å. A learned potential proposes how the ions follow a strain or a field, and directions in which it slides are pinned. That can leave one cell's modulus a fifth too high. The moduli are Voigt's averages, an upper bound. Neighbours are counted within 1.32 times the cation's usual distance to its three nearest anions, and their means are over the cations. The mean bond length averages each kind of bond's median. The formation energy is from the elements' crystals and molecules, whose runs had their own cutoff and k-meshes, with no correction. The electrons' responses are plain r²SCAN's. The spectrum is of independent electrons on a finer mesh, with the empty bands raised by HSE06's shift. Tauc's line is fitted where α is 30,000 to 200,000 per cm, and no gap is given where it ends well below the cells' lowest transitions. The index is at 633 nm, from ε∞ in a finite field, with that spectrum's dispersion.", "check_against_measurements": {"summary": "Against measurements on dense films and bulk glasses of oxides and oxynitrides, this method's mean error, and its root-mean-square error in a change, were: density 1% low and 5% (45 cases); Young's modulus 18% low and 21% (29 cases); index 1% high and 3% (34 cases); dielectric constant κ 3% low and 37% (76 cases); Tauc gap 13% low and 23% (31 cases, and 1 with no value). Over amorphous materials of all sorts, they were 1% high and 2% for 50 bond lengths, and 1% high and 13% for 53 coordination numbers. No formation energy or thermal conductivity was compared.", "properties": {"density": {"bar": "met", "least_change_taken_as_resolved": "12%"}, "Young's modulus": {"bar": "missed, with an error in a change of 21% (23% among films), against a bar of 11% and 64% for predicting no change", "least_change_taken_as_resolved": "26%"}, "refractive index": {"bar": "missed, with an error in a change of 4.1% among films, against a bar of 3.5% and 19% for predicting no change", "least_change_taken_as_resolved": "7%"}, "dielectric constant κ": {"bar": "missed, with an error in a change of 37% (45% among films), against a bar of 15% and 90% for predicting no change", "least_change_taken_as_resolved": "57%"}, "Tauc gap": {"bar": "missed, with an error in a change of 23%, against a bar of 9% and 39% for predicting no change", "least_change_taken_as_resolved": "26%"}, "mean bond length": {"bar": "missed, with an error in a change of 2.7% among films, against a bar of 2% and 22% for predicting no change", "least_change_taken_as_resolved": "4%"}, "mean coordination number": {"bar": "missed, with an error in a change of 13% (15% among films), against a bar of 10% and 69% for predicting no change", "least_change_taken_as_resolved": "17%"}}}, "atoms_in_the_cell": {"Nb": 22, "O": 71, "Te": 8}, "density_g_per_cm3": 4.517, "youngs_modulus_gpa": 63.718, "mean_coordination": 4.967, "mean_bond_length_angstrom": 1.939, "formation_energy_ev_per_atom": -2.439, "bulk_modulus_gpa": 43.291, "shear_modulus_gpa": 25.392, "failures": [], "structure_from_the_learned_potential": {"cubic_cell_side_angstrom": 11.486, "positions_angstrom": {"Nb": [[11.101, 10.573, 10.653], [11.467, 5.863, 2.861], [10.589, 8.482, 8.18], [6.92, 7.804, 0.73], [2.845, 0.163, 11.317], [3.771, 9.052, 4.368], [6.113, 1.859, 7.961], [9.022, 5.884, 6.516], [6.069, 10.038, 6.297], [1.545, 2.577, 3.733], [3.251, 3.664, 0.851], [5.154, 6.279, 2.643], [9.321, 0.447, 7.692], [0.337, 4.694, 10.574], [6.545, 10.405, 9.614], [0.661, 8.094, 4.988], [8.236, 4.245, 3.161], [0.348, 3.2, 7.07], [2.964, 0.693, 6.451], [6.097, 4.809, 6.09], [8.106, 0.71, 4.148], [8.395, 10.832, 1.221]], "O": [[7.205, 5.739, 7.295], [9.773, 4.516, 10.641], [2.527, 8.175, 5.552], [5.584, 9.459, 7.967], [6.704, 7.378, 2.683], [9.286, 7.17, 7.945], [5.302, 5.481, 4.479], [10.259, 11.278, 0.736], [0.422, 0.986, 3.251], [3.033, 1.918, 11.093], [2.196, 4.681, 11.188], [0.213, 6.045, 0.982], [5.398, 8.575, 5.078], [10.573, 1.809, 7.566], [4.178, 10.605, 5.827], [9.025, 10.633, 3.326], [0.778, 9.258, 9.239], [6.448, 11.45, 4.265], [2.573, 1.124, 4.736], [5.622, 0.57, 9.319], [7.54, 3.099, 11.207], [1.108, 0.12, 10.439], [8.592, 8.925, 1.137], [7.958, 10.447, 8.517], [7.929, 5.114, 4.981], [6.489, 0.289, 6.742], [4.992, 3.585, 0.114], [8.001, 1.666, 8.287], [2.02, 10.697, 7.358], [4.594, 11.224, 0.501], [4.09, 10.393, 3.045], [3.765, 4.921, 2.107], [3.832, 7.567, 3.157], [1.608, 4.747, 6.906], [0.915, 6.177, 4.64], [10.698, 9.469, 4.869], [5.279, 6.674, 0.76], [9.304, 3.397, 1.793], [9.665, 5.62, 3.054], [11.376, 6.617, 10.003], [8.09, 2.611, 4.117], [3.342, 10.308, 9.872], [10.117, 0.096, 9.485], [1.959, 11.079, 1.445], [7.892, 6.525, 0.027], [2.71, 2.393, 2.176], [6.423, 3.034, 6.317], [10.166, 4.55, 6.872], [0.009, 7.783, 3.091], [0.475, 3.876, 8.979], [4.324, 1.664, 7.179], [9.808, 7.152, 5.336], [6.55, 10.115, 1.87], [9.07, 0.484, 5.764], [7.871, 0.947, 2.137], [2.88, 3.689, 4.694], [1.699, 1.902, 7.248], [7.876, 9.347, 5.7], [4.36, 4.903, 6.878], [5.901, 3.448, 9.025], [0.293, 2.946, 5.2], [6.314, 8.859, 10.69], [0.811, 4.139, 2.873], [0.404, 7.892, 6.919], [10.172, 10.039, 7.405], [9.948, 8.929, 10.034], [1.661, 9.769, 4.008], [0.068, 3.164, 0.228], [0.221, 8.968, 0.381], [7.636, 11.207, 11.066], [6.708, 4.67, 2.356]], "Te": [[10.506, 7.532, 0.006], [2.526, 9.309, 8.504], [2.867, 5.318, 5.653], [5.368, 0.039, 2.254], [0.548, 10.669, 2.688], [9.008, 8.774, 4.268], [9.578, 2.831, 0.007], [6.383, 4.417, 10.61]]}}, "structure_relaxed_by_dft": {"cubic_cell_side_angstrom": 11.558, "positions_angstrom": {"Nb": [[11.163, 10.627, 10.699], [11.522, 5.912, 2.895], [10.631, 8.504, 8.222], [6.963, 7.867, 0.726], [2.886, 0.134, 11.348], [3.804, 9.131, 4.43], [6.179, 1.865, 7.982], [9.063, 5.89, 6.554], [6.098, 10.126, 6.332], [1.58, 2.613, 3.765], [3.313, 3.707, 0.866], [5.23, 6.352, 2.695], [9.393, 0.424, 7.701], [0.323, 4.719, 10.658], [6.606, 10.482, 9.674], [0.666, 8.152, 5.025], [8.275, 4.26, 3.211], [0.318, 3.237, 7.12], [2.957, 0.729, 6.516], [6.098, 4.842, 6.142], [8.114, 0.697, 4.172], [8.462, 10.881, 1.234]], "O": [[7.232, 5.789, 7.312], [9.834, 4.558, 10.74], [2.527, 8.28, 5.602], [5.626, 9.57, 8.018], [6.763, 7.446, 2.719], [9.373, 7.143, 8.024], [5.349, 5.531, 4.532], [10.316, 11.314, 0.716], [0.499, 0.992, 3.265], [3.116, 1.89, 11.228], [2.178, 4.666, 11.303], [0.168, 6.091, 1.008], [5.437, 8.643, 5.136], [10.66, 1.786, 7.58], [4.202, 10.682, 5.859], [9.065, 10.671, 3.364], [0.77, 9.336, 9.248], [6.447, 11.518, 4.267], [2.623, 1.191, 4.79], [5.732, 0.597, 9.394], [7.59, 3.165, 11.252], [1.115, 0.1, 10.549], [8.648, 8.976, 1.157], [8.012, 10.545, 8.57], [7.976, 5.082, 5.033], [6.521, 0.314, 6.754], [5.03, 3.639, 0.038], [8.078, 1.668, 8.268], [1.98, 10.778, 7.348], [4.599, 11.158, 0.492], [4.121, 10.424, 3.052], [3.852, 4.97, 2.083], [3.886, 7.608, 3.252], [1.614, 4.754, 6.94], [0.919, 6.253, 4.692], [10.74, 9.487, 4.925], [5.317, 6.771, 0.807], [9.311, 3.427, 1.798], [9.729, 5.614, 3.132], [11.467, 6.659, 10.095], [8.113, 2.595, 4.124], [3.343, 10.464, 9.793], [10.196, 0.061, 9.511], [2.029, 11.167, 1.462], [7.938, 6.578, 0.05], [2.744, 2.475, 2.209], [6.42, 3.05, 6.347], [10.24, 4.547, 6.883], [11.556, 7.831, 3.124], [0.453, 3.91, 9.044], [4.36, 1.61, 7.294], [9.792, 7.17, 5.393], [6.595, 10.16, 1.887], [9.108, 0.467, 5.79], [7.937, 0.918, 2.167], [2.912, 3.75, 4.725], [1.717, 1.936, 7.29], [7.92, 9.444, 5.709], [4.361, 4.932, 6.93], [5.992, 3.478, 9.053], [0.339, 2.943, 5.254], [6.393, 8.914, 10.742], [0.821, 4.203, 2.965], [0.392, 7.95, 6.947], [10.175, 10.047, 7.433], [10.017, 8.958, 10.079], [1.68, 9.847, 4.007], [0.023, 3.197, 0.251], [0.214, 9.002, 0.346], [7.689, 11.258, 11.154], [6.747, 4.728, 2.417]], "Te": [[10.57, 7.574, 11.556], [2.5, 9.402, 8.492], [2.872, 5.352, 5.703], [5.376, 11.538, 2.229], [0.623, 10.76, 2.672], [9.047, 8.846, 4.295], [9.616, 2.872, 0.026], [6.428, 4.451, 10.628]]}}, "run_times": ["melt and quench on the learned potential PET-MAD-S 1.6 (with VASP's single points, to correct its pressure), 6 runs (98 to 101 atoms): 7,244 to 8,759 s each on 4 vCPUs (AMD EPYC).", "r²SCAN+rVV10 relaxation in VASP, 6 runs (98 to 101 atoms): 591 to 1,454 s each on 16 vCPUs (AMD EPYC, Intel Xeon).", "r²SCAN response to a field in VASP, 4 runs (98 to 101 atoms): 3,383 to 5,213 s each on 16 vCPUs (AMD EPYC).", "r²SCAN response to a field in VASP (again, by damped steps, as the Born charges had missed their sum rule), 2 runs (101 atoms): 5,573 to 8,773 s each on 16 vCPUs (AMD EPYC, Intel Xeon).", "r²SCAN+rVV10 force constants in VASP, 4 runs (98 to 101 atoms): 537 to 1,259 s each on 16 vCPUs (AMD EPYC, Intel Xeon).", "r²SCAN+rVV10 elastic constants in VASP, 6 runs (98 to 101 atoms): 1,009 to 1,679 s each on 16 vCPUs (AMD EPYC, Intel Xeon).", "HSE06 levels in VASP, 4 runs (98 to 101 atoms): 355 to 476 s each on 16 vCPUs (AMD EPYC).", "r²SCAN optical spectrum in VASP, 4 runs (98 to 101 atoms): 955 to 1,503 s each on 16 vCPUs (AMD EPYC, Intel Xeon)."]}